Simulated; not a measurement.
{"formula": "MnGa2MoO8", "space_group": "Cmmm", "property": "effective masses", "method": {"name": "r²SCAN+U without spin–orbit coupling or phonons, as the bare bands' conductivity masses, averaged over each edge's carriers at 300 K", "program": "The DFT code and BoltzTraP2 26.3.1", "known_error": "We have no test on magnets, whose masses depend strongly on the functional and the U."}, "notes": ["A carrier's mass is the harmonic mean over directions.", "The distance to the next band is the least at one k-point, among the states within 0.1 eV of the edge.", "The moments are held in their order, which a real crystal may have lost at 300 K. Another order, even of nearly the same energy, can halve or double a heavy mass.", "These masses can depend strongly on the U, and with the same U two codes differed by a quarter in one of our tests. Real carriers in such a crystal may hop as small polarons, which are left out.", "The remaining notes are on the crystal's structure and ground state.", "In our tests on oxides, the gap in r²SCAN with a U missed measured ones by 0.5 eV on average, and was about as often too wide as too narrow.", "r²SCAN+U can choose the wrong magnetic order, or give one to a crystal that really has none."], "caution": "Some of these results are doubtful; see the notes after them.", "values": {"electron_mass_mₑ": 0.81, "electron_masses_by_direction_mₑ": {"along c": 0.51, "along a": 0.74, "along b": 2.5}, "electron_density_of_states_mass_mₑ": 0.92, "effective_density_of_conduction_states_at_300_K_per_cm3": 2.2e+19, "distance_to_the_next_conduction_band_of_its_spin_eV": 0.86, "hole_mass_mₑ": 2.0, "hole_masses_by_direction_mₑ": {"along a": 1.4, "along b": 2.3, "along c": 2.7}, "hole_density_of_states_mass_mₑ": 2.0, "effective_density_of_valence_states_at_300_K_per_cm3": 7e+19, "distance_to_the_next_valence_band_of_its_spin_eV": 0.34}, "structure": {"cell": {"a": 6.314, "b": 6.623, "c": 5.837}, "sites": [["Mn", "2a", 0, 0, 0], ["Ga", "4l", 0, 0.5, 0.2426], ["Mo", "2d", 0, 0, 0.5], ["O", "4g", 0.2971, 0, 0], ["O", "4h", 0.3037, 0, 0.5], ["O", "8n", 0, 0.1879, 0.2527]], "relaxed_in": "r²SCAN+U (U = 1.7 eV on Mn and 2.7 eV on Mo)", "starting_structure": "a calculated one from the Alexandria database"}, "ground_state": {"method": "r²SCAN+U", "program": "dft", "energy_above_hull_meV_per_atom": 58, "magnetic_order": "antiferromagnetic"}, "notes_on_the_results": {"notes": ["The gap of these bands, 1.02 eV, is well under HSE06's, 1.85, but HSE06 can overstate the gaps of such compounds, so either may be the nearer.", "The magnetic cell is twice as large as the crystal's primitive cell. That folds the bands, so the next band can be the same one, brought from another wavevector."]}, "run_times": {"this_property": ["r²SCAN+U single point with band energies, 5 runs (24 atoms, 144 k-points, spin-polarised): from 30 s (bands at 65 k-points) to 76 s (bands at 320 k-points) on 16 vCPUs (AMD EPYC), summing to 4.3 min.", "BoltzTraP2, band interpolation and Boltzmann transport (24 atoms, 6 bands, 580 irreducible k-points): 7 s on 4 vCPUs (AMD EPYC).", "Together these used 69 vCPU-minutes."]}}